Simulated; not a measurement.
{"formula": "NiPS3", "space_group": "C2/m", "property": "relaxed structure and ground state", "method": {"name": "vdW-DF2", "program": "VASP 6.6.1", "in_general": "The crystal is relaxed with density functional theory in VASP, a plane-wave PAW code, using vdW-DF2, a nonlocal van der Waals functional, with spin. DFT starts from a learned potential's guess (PET-MAD or PET-OMat) where that lies near the starting structure, and from the starting structure too where the guess goes far. A few collinear magnetic orders are tried wherever a moment survives, and the relaxation keeps the starting symmetry unless such an order lowers it. All this is at 0 K, for perfectly ordered crystals, without zero-point energy, spin–orbit coupling or a Hubbard U. VASP gives the energies, forces and stresses, and our own optimiser moves the atoms and the cell, with the stress corrected for the finite cutoff.", "caveats": ["This functional's exchange is a GGA's, which makes a magnetic insulator's gap far too narrow, or closes it. In our test rev-vdW-DF2 gave NiCl₂ 1.0 eV, where HSE06 gave 4.2."]}, "notes": ["This functional's exchange is a GGA's, which makes a magnetic insulator's gap far too narrow, or closes it. In our test rev-vdW-DF2 gave NiCl₂ 1.0 eV, where HSE06 gave 4.2."], "structure": {"cell": {"a": 6.026, "b": 10.435, "c": 6.898, "beta": 106.78}, "sites": [["Ni", "4g", 0, 0.1668, 0], ["P", "4i", 0.4436, 0, 0.8312], ["S", "4i", 0.2418, 0, 0.2388], ["S", "8j", 0.248, 0.3313, 0.2392]], "relaxed_in": "vdW-DF2", "starting_structure": "a calculated one from the Materials Project", "before_relaxation": {"space_group": "C2/m", "cell": {"a": 5.82, "b": 10.084, "c": 6.896, "beta": 106.22}, "sites": [["Ni", "4g", 0, 0.1669, 0], ["P", "4i", 0.4448, 0, 0.8351], ["S", "4i", 0.2305, 0, 0.2293], ["S", "8j", 0.2492, 0.3271, 0.2292]]}}, "values": {"volume_Å3_per_atom": 20.76, "density_g_per_cm3": 2.97, "formation_energy_eV_per_atom": -0.267, "band_gap_eV": 0.79, "least_direct_gap_eV": 0.93, "magnetic_order": "antiferromagnetic", "net_spin_moment_μB_per_formula_unit": 0.0, "largest_atomic_spin_moment_μB": 1.25}, "notes_on_the_results": {"notes": ["Relaxed NiPS₃: space group C2/m, 10 atoms in the primitive cell, 20.76 Å³ per atom, 2.97 g/cm³", "Neighbours: Ni has 6 S (2 at 2.54 and 4 at 2.55 Å) [NiS₆ octahedron, angles 86 to 95°]. P has 3 S (2 at 2.08 and 1 at 2.09 Å) and 1 P at 2.23 Å. S1 has 1 P at 2.09 Å and 2 Ni at 2.55 Å. S2 has 1 P at 2.08 Å and 2 Ni at 2.54 and 2.55 Å. The shortest Ni–Ni distance is 3.48 Å.", "The strongest bonds, judged by their lengths, form layers, and the shortest contact between those is P–S at 3.91 Å.", "Formation energy: −0.267 eV per atom, from ferromagnetic fcc Ni (space group Fm-3m), black P (space group Cmce; measured enthalpies usually start from red P or else from white P, which lies higher) and orthorhombic S₈ (space group Fddd).", "Magnetism: antiferromagnetic, with no net moment. Spins are opposed in 1/3 of the Ni–Ni pairs at 3.48 Å. The spins form (010) layers 1.7 to 3.5 Å apart, two up and two down. The moments within atomic spheres, whose radii are about 0.4 of each atom's shortest bond and so grow with it, are Ni ±1.25, S2 ±0.08 μB.", "This is the lowest state found from 13 collinear starts. On the structure relaxed from parallel spins, rougher runs with fewer k-points give the states these energies in meV per Ni, by the share of Ni–Ni pairs that are opposed: this order (1/3 at 3.48 Å and none at 6.90 Å), −72; 1/3 at 3.48 Å and 1/4 at 6.90 Å, −72; 1/3 at 3.48 Å and 3/4 at 6.90 Å, −71; 1/3 at 3.48 Å and all at 6.90 Å, −71; all at 3.48 Å and half at 6.90 Å, −65; parallel, 0. With each relaxed and with the full k-points, this state lies 73 meV per Ni below parallel spins. The list leaves out further states, from −7.9 up.", "Band gap (vdW-DF2): 0.79 eV, indirect. The least direct gap is 0.93 eV. That is in the zone of the magnetic cell, which is twice as large as the crystal's primitive cell and folds its bands."]}, "run_times": {"this_calculation": ["VASP, vdW-DF2 single point, 8 runs (10 atoms): from 45 s (45 k-points, light settings) to 4.3 min (128 k-points, spin-polarised) on 16 vCPUs, summing to 14 min.", "VASP, vdW-DF2 single point, 10 runs (20 atoms, spin-polarised, light settings): from 88 s (30 k-points) to 3.5 min (32 k-points) on 32 vCPUs, summing to 25 min.", "The learned potential PET-OMat, finite-difference Hessian to precondition DFT's relaxation, 4 runs: from 8 s (20 atoms) to 13 s (10 atoms) on 4 vCPUs (AMD EPYC), summing to 42 s.", "VASP, vdW-DF2 relaxation, 2 runs (10 atoms, spin-polarised): 5.1 min (100 k-points, 3 steps) and 24 min (48 k-points, 9 steps) on 16 vCPUs (AMD EPYC).", "VASP, vdW-DF2 relaxation, 2 runs (20 atoms, spin-polarised): 8.4 min (24 k-points, 5 steps) and 9.2 min (48 k-points, 4 steps) on 32 vCPUs (AMD EPYC).", "VASP, vdW-DF2 single point with band energies (20 atoms, 48 k-points, bands at 206 k-points, spin-polarised): 29 min on 32 vCPUs (AMD EPYC).", "Together these used 50 vCPU-hours."]}}